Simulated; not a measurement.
{"formula": "Mg(H2SO4)2(HSO4)2", "space_group": "P2_1/c", "property": "phonon spectrum", "method": {"name": "harmonic phonons by finite displacements in r²SCAN+rVV10", "program": "The DFT code for the forces and phonopy 4.13 for the interpolation, with our own scripts for the force constants and sums", "known_error": "In our tests of r²SCAN on insulators without moments, the highest optical frequency at Γ, without any longitudinal shift, was typically 1.3% from the measured one (91 crystals) and the entropy at 298 K 1.2% (62), with nine in ten within about 6 and 4%, but one soft polar mode was 30% too low."}, "notes": ["The force constants are from frozen waves at 8 distinct wavevectors, on a superlattice that is at least 10 Å across.", "The LO–TO splitting is from Born charges and ε∞ found by perturbation theory with r²SCAN.", "The optical frequencies at Γ are without the shift of the longitudinal modes.", "The sums over the modes are given whether or not the crystal survives to each temperature, and leave out anharmonicity and thermal expansion.", "An instability between the calculated wavevectors could be missed, as could a weak one to a uniform strain.", "The Debye temperature is that of a Debye spectrum with the same mean frequency, and can lie far from the usual one, which rests on the sound waves.", "Wavevectors q are in the reciprocal axes of the conventional cell.", "The remaining notes are on the crystal's structure and ground state.", "The gap in r²SCAN+rVV10 is typically 20 to 30% too narrow, by our tests."], "caution": "Some of these results are doubtful; see the notes after them.", "values": {"has_imaginary_modes": null, "highest_frequency_cm-1": 3137, "optical_frequencies_at_gamma_cm-1": [34, 48, 61, 61, 62, 67, 73, 83, 84, 90, 92, 94, 94, 94, 104, 110, 111, 112, 116, 126, 127, 129, 135, 135, 139, 145, 147, 149, 154, 156, 160, 165, 179, 186, 189, 205, 206, 207, 208, 217, 222, 234, 244, 253, 264, 304, 307, 312, 319, 362, 362, 406, 408, 408, 415, 417, 421, 421, 423, 435, 443, 447, 447, 447, 449, 457, 457, 538, 540, 540, 541, 543, 546, 548, 553, 560, 562, 567, 569, 572, 575, 578, 580, 582, 586, 587, 591, 620, 622, 628, 633, 729, 729, 797, 798, 826, 826, 835, 836, 900, 904, 912, 915, 919, 922, 924, 929, 932, 933, 936, 938, 988, 988, 1008, 1009, 1052, 1062, 1073, 1093, 1151, 1166, 1169, 1187, 1193, 1215, 1230, 1231, 1238, 1239, 1249, 1250, 1256, 1260, 1261, 1265, 1293, 1294, 1299, 1299, 1307, 1315, 1315, 1319, 1339, 1345, 1359, 1369, 2670, 2670, 2678, 2678, 2843, 2866, 2867, 2979, 3070, 3071, 3098, 3134], "highest_longitudinal_frequency_at_gamma_cm-1": 3137, "frequencies_at_zone_boundary_cm-1": {"q = (0, 1/2, 0)": [21, 21, 36, 36, 57, 57, 61, 61, 69, 69, 76, 76, 90, 90, 95, 95, 98, 98, 113, 113, 118, 118, 124, 124, 127, 127, 136, 136, 147, 147, 154, 154, 161, 161, 171, 171, 181, 181, 204, 204, 214, 214, 232, 232, 242, 242, 249, 249, 309, 309, 320, 320, 363, 363, 407, 407, 413, 413, 421, 421, 421, 421, 443, 443, 449, 449, 453, 453, 456, 456, 540, 540, 542, 542, 547, 547, 554, 554, 562, 562, 568, 568, 574, 574, 579, 579, 584, 584, 590, 590, 621, 621, 631, 631, 729, 729, 797, 797, 826, 826, 836, 836, 902, 902, 915, 915, 921, 921, 927, 927, 933, 933, 939, 939, 988, 988, 1008, 1008, 1068, 1068, 1090, 1090, 1158, 1158, 1191, 1191, 1220, 1220, 1238, 1238, 1241, 1241, 1254, 1254, 1255, 1255, 1264, 1264, 1295, 1295, 1300, 1300, 1310, 1310, 1320, 1320, 1342, 1342, 1365, 1365, 2670, 2670, 2678, 2678, 2855, 2855, 2983, 2983, 3070, 3070, 3134, 3134], "q = (0, 1/2, 1/2)": [45, 45, 58, 58, 59, 59, 74, 74, 77, 77, 82, 82, 82, 82, 97, 97, 103, 103, 110, 110, 112, 112, 117, 117, 124, 124, 138, 138, 139, 139, 156, 156, 158, 158, 164, 164, 183, 183, 200, 200, 212, 212, 232, 232, 243, 243, 248, 248, 307, 307, 312, 312, 367, 367, 408, 408, 410, 410, 419, 419, 420, 420, 440, 440, 446, 446, 451, 451, 459, 459, 540, 540, 544, 544, 547, 547, 548, 548, 560, 560, 567, 567, 572, 572, 583, 583, 586, 586, 587, 587, 622, 622, 633, 633, 729, 729, 798, 798, 832, 832, 832, 832, 907, 907, 912, 912, 920, 920, 931, 931, 932, 932, 937, 937, 1004, 1004, 1005, 1005, 1062, 1062, 1083, 1083, 1169, 1169, 1171, 1171, 1205, 1205, 1208, 1208, 1243, 1243, 1246, 1246, 1265, 1265, 1266, 1266, 1291, 1291, 1304, 1304, 1308, 1308, 1328, 1328, 1360, 1360, 1365, 1365, 2676, 2676, 2677, 2677, 2882, 2882, 2883, 2883, 3074, 3074, 3094, 3094], "q = (0, 0, 1/2)": [46, 46, 49, 49, 62, 62, 71, 71, 76, 76, 80, 80, 83, 83, 99, 99, 104, 104, 105, 105, 116, 116, 121, 121, 124, 124, 136, 136, 147, 147, 149, 149, 155, 155, 169, 169, 190, 190, 201, 201, 211, 211, 221, 221, 234, 234, 260, 260, 309, 309, 313, 313, 368, 368, 407, 407, 410, 410, 418, 418, 420, 420, 441, 441, 442, 442, 452, 452, 460, 460, 540, 540, 543, 543, 546, 546, 549, 549, 560, 560, 567, 567, 573, 573, 581, 581, 584, 584, 589, 589, 623, 623, 632, 632, 729, 729, 798, 798, 831, 831, 832, 832, 907, 907, 912, 912, 920, 920, 930, 930, 932, 932, 937, 937, 1002, 1002, 1008, 1008, 1056, 1056, 1085, 1085, 1162, 1162, 1177, 1177, 1201, 1201, 1211, 1211, 1241, 1241, 1250, 1250, 1258, 1258, 1270, 1270, 1290, 1290, 1306, 1306, 1308, 1308, 1328, 1328, 1357, 1357, 1369, 1369, 2676, 2676, 2678, 2678, 2856, 2856, 2904, 2904, 3074, 3074, 3094, 3094], "q = (1/2, 0, 1/2)": [47, 47, 55, 55, 57, 57, 74, 74, 80, 80, 85, 85, 88, 88, 100, 100, 106, 106, 114, 114, 118, 118, 127, 127, 137, 137, 150, 150, 152, 152, 159, 159, 168, 168, 187, 187, 193, 193, 196, 196, 212, 212, 228, 228, 236, 236, 266, 266, 300, 300, 312, 312, 355, 355, 402, 402, 404, 404, 417, 417, 418, 418, 428, 428, 436, 436, 457, 457, 465, 465, 536, 536, 541, 541, 545, 545, 546, 546, 563, 563, 568, 568, 580, 580, 582, 582, 587, 587, 595, 595, 625, 625, 637, 637, 758, 758, 783, 783, 848, 848, 849, 849, 904, 904, 905, 905, 918, 918, 924, 924, 931, 931, 932, 932, 978, 978, 982, 982, 1078, 1078, 1080, 1080, 1158, 1158, 1172, 1172, 1181, 1181, 1186, 1186, 1244, 1244, 1261, 1261, 1276, 1276, 1279, 1279, 1297, 1297, 1303, 1303, 1310, 1310, 1316, 1316, 1359, 1359, 1385, 1385, 2743, 2743, 2745, 2745, 2836, 2836, 2856, 2856, 3069, 3069, 3081, 3081], "q = (1/2, 0, 0)": [48, 60, 63, 67, 70, 72, 75, 76, 81, 82, 83, 84, 89, 92, 92, 99, 100, 104, 109, 117, 118, 120, 121, 127, 138, 139, 142, 148, 149, 155, 158, 163, 170, 174, 185, 190, 191, 192, 196, 201, 208, 214, 221, 225, 227, 244, 263, 272, 297, 304, 306, 316, 356, 357, 399, 402, 402, 405, 416, 418, 418, 420, 430, 430, 431, 440, 451, 461, 462, 467, 537, 537, 540, 541, 543, 544, 548, 551, 561, 562, 572, 575, 576, 579, 579, 583, 586, 592, 594, 597, 622, 628, 633, 637, 755, 756, 783, 784, 844, 845, 854, 856, 901, 902, 907, 907, 921, 923, 925, 926, 928, 929, 929, 933, 977, 977, 980, 994, 1074, 1078, 1086, 1086, 1153, 1158, 1160, 1175, 1178, 1186, 1187, 1192, 1248, 1250, 1261, 1261, 1268, 1275, 1283, 1290, 1296, 1296, 1300, 1304, 1304, 1313, 1315, 1323, 1356, 1366, 1370, 1382, 2735, 2735, 2759, 2766, 2822, 2834, 2849, 2852, 3067, 3074, 3078, 3079], "q = (1/2, 1/2, 1/2)": [49, 49, 56, 56, 57, 57, 75, 75, 80, 80, 84, 84, 98, 98, 98, 98, 104, 104, 106, 106, 115, 115, 131, 131, 137, 137, 150, 150, 151, 151, 162, 162, 168, 168, 179, 179, 190, 190, 194, 194, 222, 222, 229, 229, 246, 246, 258, 258, 300, 300, 312, 312, 356, 356, 401, 401, 405, 405, 417, 417, 418, 418, 429, 429, 436, 436, 457, 457, 465, 465, 538, 538, 540, 540, 545, 545, 546, 546, 564, 564, 567, 567, 578, 578, 583, 583, 588, 588, 594, 594, 625, 625, 637, 637, 758, 758, 783, 783, 848, 848, 849, 849, 904, 904, 905, 905, 918, 918, 924, 924, 931, 931, 931, 931, 979, 979, 981, 981, 1078, 1078, 1080, 1080, 1158, 1158, 1171, 1171, 1182, 1182, 1186, 1186, 1245, 1245, 1260, 1260, 1277, 1277, 1278, 1278, 1297, 1297, 1304, 1304, 1311, 1311, 1315, 1315, 1359, 1359, 1385, 1385, 2743, 2743, 2744, 2744, 2837, 2837, 2855, 2855, 3069, 3069, 3081, 3081], "q = (1/2, 1/2, 0)": [55, 55, 65, 65, 68, 68, 77, 77, 84, 84, 85, 85, 91, 91, 93, 93, 107, 107, 115, 115, 116, 116, 122, 122, 133, 133, 151, 151, 156, 156, 159, 159, 169, 169, 174, 174, 192, 192, 192, 192, 219, 219, 232, 232, 247, 247, 254, 254, 301, 301, 311, 311, 356, 356, 399, 399, 405, 405, 415, 415, 420, 420, 430, 430, 434, 434, 459, 459, 463, 463, 539, 539, 541, 541, 543, 543, 549, 549, 561, 561, 573, 573, 578, 578, 580, 580, 590, 590, 596, 596, 625, 625, 636, 636, 756, 756, 784, 784, 845, 845, 855, 855, 902, 902, 907, 907, 922, 922, 926, 926, 927, 927, 932, 932, 976, 976, 987, 987, 1076, 1076, 1086, 1086, 1157, 1157, 1165, 1165, 1184, 1184, 1190, 1190, 1248, 1248, 1265, 1265, 1267, 1267, 1288, 1288, 1294, 1294, 1304, 1304, 1309, 1309, 1320, 1320, 1359, 1359, 1378, 1378, 2735, 2735, 2763, 2763, 2826, 2826, 2853, 2853, 3071, 3071, 3079, 3079]}, "dispersion_cm-1": {"(ζ, 0, 0)": {"ζ = 0": [0, 0, 0, 34, 48, 61, 62, 63, 67, 73, 83, 84, 91, 92, 94, 94, 94, 105, "…", 2979, 3070, 3071, 3098, 3136], "ζ = 1/4*": [34, 47, 51, 53, 57, 66, 68, 72, 77, 80, 83, 91, 95, 96, 99, "…", 2911, 3065, 3071, 3088, 3107], "ζ = 1/2": [47, 60, 63, 67, 70, 73, 75, 76, 81, 82, 83, 84, 89, 92, 92, "…", 2852, 3067, 3074, 3078, 3079]}, "(0, ζ, 0)": {"ζ = 0": [0, 0, 0, 34, 48, 61, 62, 63, 67, 73, 84, 84, 90, 92, 94, 94, 94, "…", 2987, 3070, 3071, 3134, 3135], "ζ = 1/4*": [11, 20, 29, 31, 47, 59, 62, 63, 69, 74, 78, 84, 89, 90, 90, "…", 2986, 3070, 3071, 3134, 3134], "ζ = 1/2": [21, 21, 36, 36, 57, 57, 61, 61, 69, 69, 76, 76, 90, 90, 95, 95, 98, 98, 113, 113, 118, 118, 124, 124, 127, 127, 136, 136, 147, 147, "…", 2678, 2678, 2855, 2855, 2983, 2983, 3070, 3070, 3134, 3134]}, "(0, 0, ζ)": {"ζ = 0": [0, 0, 0, 34, 48, 61, 61, 63, 67, 73, 83, 84, 90, 92, 94, 94, 94, "…", 2979, 3070, 3071, 3098, 3134], "ζ = 1/4*": [24, 27, 37, 49, 53, 56, 69, 71, 73, 77, 80, 80, 84, 92, 93, "…", 2950, 3069, 3072, 3095, 3116], "ζ = 1/2": [46, 46, 49, 49, 62, 62, 71, 71, 76, 76, 80, 80, 83, 83, 99, 99, 104, 104, 105, 105, 115, 115, 121, 121, 124, 124, 136, 136, 147, 147, "…", 2678, 2678, 2856, 2856, 2904, 2904, 3074, 3074, 3094, 3094]}}, "density_of_states": {"bin_width_cm-1": 200, "percent_of_modes": [24, 9, 22, 5, 12, 7, 13, 0, 0, 0, 0, 0, 0, 2, 2, 2]}, "mean_frequency_cm-1": 772, "mean_frequency_by_element_cm-1": {"Mg": 309, "H": 1581, "S": 683, "O": 520}, "debye_temperature_of_the_mean_frequency_K": 1481, "widest_gap_cm-1": 1284, "branch_groups": [{"branches": 48, "range_cm-1": [0, 272], "kinetic_energy_percent": {"O": 80, "S": 16}}, {"branches": 4, "range_cm-1": [297, 336], "kinetic_energy_percent": {"Mg": 72, "O": 26}}, {"branches": 2, "range_cm-1": [353, 385], "kinetic_energy_percent": {"Mg": 76, "O": 22}}, {"branches": 16, "range_cm-1": [399, 467], "kinetic_energy_percent": {"O": 92}}, {"branches": 20, "range_cm-1": [536, 597], "kinetic_energy_percent": {"O": 73, "S": 22}}, {"branches": 4, "range_cm-1": [620, 638], "kinetic_energy_percent": {"O": 71, "S": 20}}, {"branches": 2, "range_cm-1": [729, 758], "kinetic_energy_percent": {"H": 87, "O": 12}}, {"branches": 2, "range_cm-1": [783, 798], "kinetic_energy_percent": {"H": 87, "O": 12}}, {"branches": 4, "range_cm-1": [825, 856], "kinetic_energy_percent": {"H": 90}}, {"branches": 12, "range_cm-1": [900, 941], "kinetic_energy_percent": {"O": 55, "H": 32, "S": 12}}, {"branches": 4, "range_cm-1": [976, 1025], "kinetic_energy_percent": {"O": 60, "S": 38}}, {"branches": 4, "range_cm-1": [1052, 1093], "kinetic_energy_percent": {"O": 74, "S": 23}}, {"branches": 24, "range_cm-1": [1149, 1329], "kinetic_energy_percent": {"H": 41, "O": 38, "S": 21}}, {"branches": 4, "range_cm-1": [1339, 1386], "kinetic_energy_percent": {"S": 35, "O": 35, "H": 30}}, {"branches": 4, "range_cm-1": [2670, 2776], "kinetic_energy_percent": {"H": 93}}, {"branches": 4, "range_cm-1": [2822, 2987], "kinetic_energy_percent": {"H": 93}}, {"branches": 4, "range_cm-1": [3065, 3137], "kinetic_energy_percent": {"H": 93}}], "zero_point_energy_meV_per_atom": 143.6, "vibrational_free_energy_meV_per_atom": {"50 K": 143, "100 K": 142, "200 K": 134, "298 K": 122, "600 K": 58, "1000 K": -71}, "vibrational_entropy_J_per_K_mol_atoms": {"50 K": 1.6, "100 K": 4.5, "200 K": 9.9, "298 K": 14.4, "600 K": 25.6, "1000 K": 36.0}, "isochoric_heat_capacity_J_per_K_mol_atoms": {"50 K": 2.9, "100 K": 5.8, "200 K": 9.9, "298 K": 13.0, "600 K": 18.7, "1000 K": 21.7}, "isochoric_specific_heat_at_298_K_J_per_g_K": 0.848, "mean_on_site_force_constant_N_per_m": {"Mg": 157, "H": 198, "S": 1306, "O": 437}, "rms_displacement_along_one_axis_at_298_K_Å": null, "rms_displacement_along_one_axis_at_0_K_Å": null, "rms_displacement_by_axis_at_298_K_Å": null}, "structure": {"cell": {"a": 5.053, "b": 15.201, "c": 7.694, "beta": 104.6}, "sites": [["Mg", "2a", 0, 0, 0], ["H", "4e", 0.1728, 0.2316, 0.7984], ["H", "4e", 0.2797, 0.5246, 0.0901], ["H", "4e", 0.4403, 0.7384, 0.8597], ["S", "4e", 0.1345, 0.6664, 0.2486], ["S", "4e", 0.4195, 0.085, 0.7594], ["O", "4e", 0.0218, 0.1075, 0.1696], ["O", "4e", 0.0531, 0.2354, 0.3649], ["O", "4e", 0.2893, 0.6286, 0.1339], ["O", "4e", 0.2881, 0.0578, 0.8976], ["O", "4e", 0.2741, 0.0411, 0.5787], ["O", "4e", 0.2922, 0.5623, 0.6989], ["O", "4e", 0.3228, 0.7168, 0.4044], ["O", "4e", 0.3744, 0.1794, 0.7185]], "relaxed_in": "r²SCAN+rVV10", "starting_structure": "a calculated one from the Materials Project"}, "ground_state": {"method": "r²SCAN+rVV10", "program": "dft", "energy_above_hull_meV_per_atom": 0, "magnetic_order": "none"}, "notes_on_the_results": {"notes": ["No mode is imaginary at the wavevectors that were calculated. Between them the interpolation dips to 8i cm⁻¹ in a few modes, which is probably its own error.", "The zone's boundary is listed only where a wave doubles the cell. The softest mode there has 62% of its kinetic energy on O and 31% on S.", "The displacements are unsettled and may be far off, and the sums at 50 to 200 K are less sure than the rest, since they rest on the longest waves, which the interpolation makes too soft.", "A mode at Γ or on the zone's boundary is too soft, beside the calculation's noise, to be sure of its frequency or that it's real.", "The dispersion's lines are in the reciprocal axes of the conventional cell, and run from Γ up to the wave that doubles the primitive cell. A point with * is interpolated, which is least sure for the lowest branches, and can make a real mode imaginary. At ζ = 0 the longitudinal modes have their shift for that direction. Here the interpolation may well make the lowest modes too soft. Only the lowest and the highest modes are listed, and … stands for the rest."]}, "run_times": {"this_property": ["r²SCAN+rVV10 single point, 375 runs: from 8 s (54 atoms, 32 k-points) to 1.7 min (108 atoms, 16 k-points) on 16 vCPUs, summing to 4.2 h.", "r²SCAN DFPT permittivity and Born charges with their ground state (54 atoms, 20 k-points, further k-points of its own for the field's response): 58 s on 16 vCPUs (Intel Xeon).", "phonopy, phonon spectrum and thermal properties from given force constants (54 atoms): 61 s on 4 vCPUs (Intel Xeon).", "phonopy, phonon density of states from given force constants (54 atoms): 6 s on 4 vCPUs (Intel Xeon).", "phonopy, phonon dispersion from given force constants (54 atoms): 3 s on 4 vCPUs (Intel Xeon).", "Together these used 67 vCPU-hours."]}}